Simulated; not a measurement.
{"material": "amorphous Fe₅₅Co₂₂B₁₃Mo₁₀", "nominal_atomic_percent": {"B": 13.0, "Co": 22.0, "Fe": 55.0, "Mo": 10.0}, "how_its_cells_were_made": "The learned potential PET-OMat-S 1.0 cooled 4 melts of about 100 atoms (starting temperature 2900 to 3400 K) at 80 to 93 K/ps, with its pressure corrected to DFT's, to 45% of their starting temperature, and then to 300 K in a few ps. VASP, in r²SCAN at one k-point, with collinear spin from a ferromagnetic start, then relaxed each glass's atoms and volume at 0 K. So fast a quench leaves more disorder than a real glass has, and the composition may really crystallise or unmix.", "cell": "Number 3 of 4. One cell's values scatter about the glass's.", "atoms_in_the_cell": {"B": 13, "Co": 21, "Fe": 54, "Mo": 10}, "structure": {"method": "A learned potential's quench, relaxed in r²SCAN by VASP.", "cubic_cell_side_angstrom": 10.339, "positions_angstrom": {"B": [[4.07, 0.38, 8.6], [0.27, 4.23, 7.24], [9.94, 8.81, 2.93], [4.15, 3.97, 6.68], [6.68, 3.92, 9.38], [4.45, 7.03, 5.72], [5.84, 0.56, 0.44], [0.57, 0.08, 7.96], [1.37, 7.43, 4.96], [4.01, 5.72, 0.72], [9.97, 3.55, 8.79], [9.81, 6.98, 8.06], [7.08, 1.2, 7.61]], "Co": [[0.45, 3.75, 2.86], [10.26, 1.65, 9.85], [0.47, 5.39, 8.91], [8.93, 0.47, 7.82], [7.39, 5.97, 3.61], [4.49, 5.87, 7.36], [5.61, 4.01, 2.9], [2.97, 3.35, 3.61], [5.14, 2.55, 4.86], [3.34, 7.68, 4.04], [6.06, 7.69, 4.7], [0.97, 2.18, 7.67], [9.2, 1.88, 1.84], [1.66, 8.59, 0.35], [8.43, 7.28, 6.49], [8.24, 4.13, 2.38], [0.61, 6.22, 6.51], [7.13, 0.19, 2.07], [10.05, 9.59, 9.59], [8.4, 4.99, 10.02], [1.07, 1.49, 3.8]], "Fe": [[4.96, 9.09, 2.83], [8.17, 2.59, 8.93], [5.14, 0.98, 6.66], [8.03, 0.44, 10.18], [8.95, 8.77, 1.16], [2.61, 9.87, 2.23], [1.15, 8.19, 8.41], [1.86, 3.33, 9.66], [6.77, 5.85, 6.08], [5.79, 1.8, 9.01], [1.17, 5.64, 3.87], [9.32, 5.1, 4.94], [3.84, 3.73, 1.38], [3.71, 8.63, 8.56], [2.31, 4.44, 7.52], [1.7, 5.39, 1.12], [2.02, 0.43, 9.57], [7.57, 1.52, 5.66], [9.09, 2.93, 6.72], [0.35, 0.04, 1.6], [0.02, 0.94, 5.88], [9.63, 6.04, 2.3], [5.2, 7.14, 9.88], [10.12, 3.82, 0.64], [7.64, 6.79, 1.0], [2.9, 2.51, 5.82], [5.89, 7.78, 7.3], [5.5, 6.72, 2.4], [4.12, 9.73, 0.27], [7.25, 3.88, 4.85], [2.66, 7.81, 6.52], [4.62, 9.16, 5.83], [1.28, 7.62, 2.51], [9.67, 7.48, 4.43], [6.17, 0.1, 4.37], [7.09, 2.12, 3.32], [7.53, 9.49, 6.31], [6.1, 5.06, 0.79], [10.32, 8.81, 6.47], [3.92, 1.78, 0.04], [3.54, 7.63, 1.3], [3.37, 5.61, 2.87], [9.31, 2.64, 4.24], [0.91, 3.62, 5.37], [7.63, 8.3, 3.11], [6.1, 9.76, 8.67], [8.7, 5.12, 7.6], [1.14, 9.43, 4.28], [2.79, 5.56, 5.55], [10.19, 6.98, 0.05], [4.96, 5.17, 4.75], [6.66, 5.87, 8.61], [3.44, 2.24, 8.07], [6.33, 8.82, 0.75]], "Mo": [[4.46, 4.27, 9.3], [8.92, 0.12, 3.84], [2.48, 10.31, 6.9], [2.75, 6.31, 9.22], [6.63, 2.61, 0.85], [1.87, 2.15, 1.56], [8.12, 8.1, 8.95], [4.71, 1.42, 2.39], [6.23, 3.48, 7.18], [3.4, 0.5, 4.39]]}}, "density": {"method": "The volume that VASP's r²SCAN gave after the learned potential's quench.", "known_error": "Against 31 measured amorphous metals it was 3% high on average, and its root-mean-square error in a change was 9%.", "g_per_cm3": 8.04}}